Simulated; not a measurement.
{"formula": "CaAt2", "space_group": "P-3m1", "property": "band gap", "method": {"name": "HSE06, without phonons or spin–orbit coupling, but for the values that name the coupling", "program": "dft", "known_error": "We have no test against measurement on compounds of At, and in our tests on ten ionic halides to which it gave 4 to 6 eV, HSE06 was 1.1 to 2.6 eV narrower than the measured band gap."}, "notes": ["The change that spin–orbit coupling makes to the gap is from HSE06 made self-consistent with it.", "The remaining notes are on the crystal's structure and ground state.", "Nearly all the compounds of At from which the hull is built are copies of like elements' compounds, so a missing competing phase is likelier than usual.", "Spin–orbit coupling, left out unless a result names it, is strong in At. In our r²SCAN tests it raised four astatides' formation energies by 0.2 eV per At atom, lowered KAtF₄'s by as much, and narrowed the astatides' gaps by up to 0.9 eV."], "values": {"band_gap_eV": 3.82, "gap_type": "direct", "valence_top_at": "Γ", "conduction_bottom_at": "Γ", "least_direct_gap_eV": 3.82, "band_gap_with_spin_orbit_eV": 2.84, "least_direct_gap_with_spin_orbit_eV": 2.84}, "structure": {"cell": {"a": 4.548, "c": 7.207}, "sites": [["Ca", "1a", 0, 0, 0], ["At", "2d", "1/3", "2/3", 0.2598]], "relaxed_in": "r²SCAN+rVV10", "starting_structure": "a guess, made by putting other elements into another crystal's structure, with its cell estimated from like compounds, by learned potentials and a fit to DFT's volumes"}, "ground_state": {"method": "r²SCAN+rVV10", "program": "dft", "energy_above_hull_meV_per_atom": 0, "band_gap_eV": 3.52, "band_gap_with_spin_orbit_eV": 2.63, "magnetic_order": "none"}, "run_times": {"this_property": ["HSE06 single point with band energies (3 atoms, 48 k-points, bands at 2 k-points): 11 s on 16 vCPUs (AMD EPYC).", "HSE06 single point (3 atoms, 36 k-points): 8 s on 16 vCPUs (AMD EPYC).", "HSE06+SOC single point (3 atoms, 36 k-points): 26 s on 16 vCPUs (AMD EPYC).", "Together these used 12 vCPU-minutes."]}}